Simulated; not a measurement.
{"formula": "Na3Ba3AsP2", "space_group": "P-62m", "property": "orbital make-up of the electronic states", "method": {"name": "r²SCAN+rVV10, with Löwdin's projections of the states", "program": "our DFT code", "known_error": "In our tests on 61 crystals, our DFT code and VASP agreed within 0.05 eV on a centre and 1 point on a share nine times in ten, but another choice of orbitals often changes a share by 10 to 60% of itself, and typically moves a centre by 0.1 eV, or by 0.3 for an early metal's d and 0.7 for a metal's p."}, "notes": ["Our DFT code projects the states on free atoms' orbitals, made orthogonal by Löwdin's method, and our own script averages over energy, so counts and shares are approximate.", "A shell's centre is the mean energy of the middle 80% of its filled states, over all its element's atoms, and its marks are the means around their 10% and 90% points. Its count includes its share of the bonds, so a formally empty shell has one too.", "Energies are from the valence-band top, and states are counted down to −17 eV. A shell may have gaps between its marks, so its centre is a mean and needn't be a level. Weight in a distant band can pull a mark far out, and the centre too.", "The shares of the highest filled and the lowest empty state are means over any states that are degenerate with them. Those within 0.3 eV can differ, since a flatter band nearby can outweigh that state.", "The rest of the states lies in shells that aren't named, such as most elements' outer s, or in no orbital, as between the atoms. Most metals' empty p shells aren't projected on, so their neighbours' counts and shares take in part of that weight.", "The empty d shell of Ba is projected on for the shares, and not for the counts.", "The d shell of Ba is wide enough to take in part of the neighbours' states, so its weight in the filled states can be too high.", "These states are calculated without spin–orbit coupling, which would split Ba 5p.", "The remaining notes are on the crystal's structure and ground state.", "The gap in r²SCAN+rVV10 is typically 20 to 30% too narrow, by our tests."], "structure": {"cell": {"a": 7.949, "c": 4.699}, "sites": [["Na", "3f", 0.2443, 0, 0], ["Ba", "3g", 0.5809, 0, 0.5], ["As", "1b", 0, 0, 0.5], ["P", "2c", "1/3", "2/3", 0]], "relaxed_in": "r²SCAN+rVV10", "starting_structure": "a calculated one from the Open Quantum Materials Database"}, "values": {"filled_shells": {"Ba 5p": {"electrons_per_atom": 6.0, "centre_eV": -13.18, "lower_mark_eV": -13.5, "upper_mark_eV": -12.7}, "As 4s": {"electrons_per_atom": 1.8, "centre_eV": -9.27, "lower_mark_eV": -9.5, "upper_mark_eV": -9.1}, "As 4p": {"electrons_per_atom": 4.8, "centre_eV": -1.24, "lower_mark_eV": -2.1, "upper_mark_eV": -0.6}, "P 3p": {"electrons_per_atom": 4.9, "centre_eV": -0.94, "lower_mark_eV": -1.8, "upper_mark_eV": -0.4}}, "shares_within_0.3_eV_of_the_valence_band_top_percent": {"P 3p": 79, "Ba 5d": 13, "As 4p": 3, "the rest": 6}, "shares_within_0.3_eV_of_the_conduction_band_bottom_percent": {"Ba 5d": 85, "P 3p": 3, "As 4p": 2, "As 4s": 1, "the rest": 9}, "shares_of_the_highest_filled_state_percent": {"P 3p": 89, "Ba 5d": 5, "As 4p": 1, "the rest": 5}, "shares_of_the_lowest_empty_state_percent": {"Ba 5d": 82, "As 4s": 3, "the rest": 15}}, "ground_state": {"method": "r²SCAN+rVV10", "program": "our DFT code", "energy_above_hull_meV_per_atom": 0, "magnetic_order": "none"}, "notes_on_the_results": {"notes": ["The highest energy at which Ba 5p holds most of the states is −12.82 eV, and the next band begins 3.35 eV above that."]}, "run_times": {"this_property": ["Our DFT code, r²SCAN+rVV10 single point with density of states, 2 runs (9 atoms, 96 k-points, 768-point k-mesh for the density of states): 31 to 35 s each on 16 vCPUs (Intel Xeon).", "Of these, the runs added for the analysis of the shells (methods run: r²SCAN+rVV10) used 9.3 vCPU-minutes.", "Of these, the runs added for the analysis of the band edges (methods run: r²SCAN+rVV10) used 8.3 vCPU-minutes.", "A calculation may also rest on runs that weren't added for it."]}}